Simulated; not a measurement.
{"series": "As in place of the X (X is the site's own atom), at the dangling bond that H166 leaves in a stack of Si₃N₄ on the polar faces of Al₀.₂₅Ga₀.₇₅N, and in stacks of the same bonding, by the channel's share of Al", "what_changes": "the channel's share of Al", "about": "These values are gathered from the members' own records, and the series may have further members that aren't given here. A pair of members is compared in the methods that have both. The methods disagree on it if two put it in opposite orders, each by more than any stated margin, and it's otherwise too close to tell if one is within that margin. Signs are counted likewise. A percentage is null where the mean size is within the margin. Agreement between methods doesn't show that they're right.", "quantities": [{"quantity": "the energy that passivation takes up, in eV, with atoms exchanged with their elements and the Fermi level at mid-gap in the material that each member names", "methods_and_checks": [{"for": ["0%: a dangling bond on Si, backed by three N, with GaN"], "about": "Plane-wave PAW DFT, with waves that fade out about a cutoff of 510 eV and end at 561, the one k-point (¼, ¼, ¼) and 0.01 eV of Gaussian smearing. The meta-GGA r²SCAN and the screened hybrid HSE06 each relaxed all the atoms, at a fixed lattice. The learned potential PET-MAD proposed the forms. Each defect is in its lowest held charge, and a group such as OH is whole unless a note says otherwise. A layer's band edges are calculated apart, in the same functional on a k-mesh, and lined up by the potential at its inner atoms. They are the bulk material's, and lack a thin layer's confinement, though a monolayer's are those of the lone sheet. A crystal's have r²SCAN's shift from spin–orbit coupling, which nothing else has, and a glass's lie in the tails of its bands. Against 10 measured activation energies of H₂'s reaction with dangling bonds and of the H's loss, with zero-point terms, HSE06 was 0.35 eV off on average (16% of their size). That missed our marks, but beat predicting no change between like cases. The others' mean misses were: HISS 0.36 eV (17%), r²SCAN 0.39 eV (18%). At the Si and Ge of a channel, its barriers counted from H₂ in the gas were on average 0.33 eV too low (21%), and its energies to free an H atom 0.48 eV too high (18%). Some of the measured barriers count from H₂ dissolved in the oxide, which could move that first error by 0.1 eV (6%) either way. Those are all in Si, SiGe, SiC or SiO₂, and no other material's, passivant's or step's energy was checked. r²SCAN's anharmonic X–H stretches were on average 2.6% from 12 measured ones, some of them on free surfaces. That failed our check, as it did no better between like cases than predicting no change. Against 10 measured levels of dangling bonds at Si and SiC under SiO₂, HSE06 was 0.58 eV off on average (28% of the gap). That failed our check, as it did no better between like cases than predicting no change. On Si its +1/0 levels were on average 0.31 eV too low (28%), and its 0/−1 levels 0.13 eV too high (12%). On SiC those of a C adatom over a second-layer C, which may not be the measured centre, were 2.01 eV too high (62%). On the hollow site, which was tried afterwards, its +1/0 level was 0.43 eV too low (13%), and its 0/−1 level 0.92 eV too high (28%). Against 46 measured levels of main-group defects in bulk crystals, placed in the middle of such stacks' channels, HSE06 gave a value for 43, and was 0.13 eV off on average (7% of the gap). That missed our marks, but beat predicting no change between like cases. Against 24 measured levels of transition metals placed likewise, HSE06 was 0.18 eV off on average (13% of the gap). That passed our check. Against 9 measured levels in insulators, which are less surely assigned, HSE06 gave a value for 7, and was 0.54 eV off on average (8% of the insulator's calculated gap), mostly too low. That missed our marks, but beat predicting no change between like cases. Against 36 measured valence offsets at insulators, HSE06 was 0.73 eV off on average (36% of their size), mostly too low. That missed our marks, but beat predicting no change between like cases. HSE06's isotropic hyperfine couplings were a median of 22% from 9 measured ones. That missed our marks, but beat predicting no change between like cases. For Si₃N₄ on the polar faces of GaN, the HSE06 barrier for holes from amorphous Si₃N₄ into GaN, at its (0001) face, is 0.10 eV (23%) over the median of 4 laboratories' measurements, which span 1.6 eV. For Si₃N₄ on the polar faces of GaN, the HSE06 barrier for holes from GaN into amorphous Si₃N₄, at its (000-1) face, is 0.51 eV (11% of the latter layer's calculated gap) under the median of 2 laboratories' measurements. At the nitride's K centre (a dangling bond on Si with three N behind it), HSE06 had the neutral's spin on that Si, as measured, at 6 of 6 sites, and the measured negative U at 2 of 6 sites (with no value at 1). The mean of its two levels was 1.22 eV too low (27% of the gap). This is no independent check. "}, {"for": ["25%: a dangling bond on Si, backed by three N, with Al₀.₂₅Ga₀.₇₅N"], "about": "Plane-wave PAW DFT, with waves that fade out about a cutoff of 510 eV and end at 561, the one k-point (¼, ¼, ¼) and 0.01 eV of Gaussian smearing. The meta-GGA r²SCAN and the screened hybrid HSE06 each relaxed all the atoms, at a fixed lattice. The learned potential PET-MAD proposed the forms. Each defect is in its lowest held charge, and a group such as OH is whole unless a note says otherwise. A layer's band edges are calculated apart, in the same functional on a k-mesh, and lined up by the potential at its inner atoms. They are the bulk material's, and lack a thin layer's confinement, though a monolayer's are those of the lone sheet. A crystal's have r²SCAN's shift from spin–orbit coupling, which nothing else has, and a glass's lie in the tails of its bands. Against 10 measured activation energies of H₂'s reaction with dangling bonds and of the H's loss, with zero-point terms, HSE06 was 0.35 eV off on average (16% of their size). That missed our marks, but beat predicting no change between like cases. The others' mean misses were: HISS 0.36 eV (17%), r²SCAN 0.39 eV (18%). At the Si and Ge of a channel, its barriers counted from H₂ in the gas were on average 0.33 eV too low (21%), and its energies to free an H atom 0.48 eV too high (18%). Some of the measured barriers count from H₂ dissolved in the oxide, which could move that first error by 0.1 eV (6%) either way. Those are all in Si, SiGe, SiC or SiO₂, and no other material's, passivant's or step's energy was checked. r²SCAN's anharmonic X–H stretches were on average 2.6% from 12 measured ones, some of them on free surfaces. That failed our check, as it did no better between like cases than predicting no change. Against 10 measured levels of dangling bonds at Si and SiC under SiO₂, HSE06 was 0.58 eV off on average (28% of the gap). That failed our check, as it did no better between like cases than predicting no change. On Si its +1/0 levels were on average 0.31 eV too low (28%), and its 0/−1 levels 0.13 eV too high (12%). On SiC those of a C adatom over a second-layer C, which may not be the measured centre, were 2.01 eV too high (62%). On the hollow site, which was tried afterwards, its +1/0 level was 0.43 eV too low (13%), and its 0/−1 level 0.92 eV too high (28%). Against 46 measured levels of main-group defects in bulk crystals, placed in the middle of such stacks' channels, HSE06 gave a value for 43, and was 0.13 eV off on average (7% of the gap). That missed our marks, but beat predicting no change between like cases. Against 24 measured levels of transition metals placed likewise, HSE06 was 0.18 eV off on average (13% of the gap). That passed our check. Against 9 measured levels in insulators, which are less surely assigned, HSE06 gave a value for 7, and was 0.54 eV off on average (8% of the insulator's calculated gap), mostly too low. That missed our marks, but beat predicting no change between like cases. Against 36 measured valence offsets at insulators, HSE06 was 0.73 eV off on average (36% of their size), mostly too low. That missed our marks, but beat predicting no change between like cases. HSE06's isotropic hyperfine couplings were a median of 22% from 9 measured ones. That missed our marks, but beat predicting no change between like cases. For Si₃N₄ on the polar faces of Al₀.₂₅Ga₀.₇₅N, the HSE06 barrier for holes from Al₀.₂₅Ga₀.₇₅N into amorphous Si₃N₄, at its (0001) face, is 0.83 eV (19% of the latter layer's calculated gap) under one laboratory's measurement. For Si₃N₄ on the polar faces of Al₀.₂₅Ga₀.₇₅N, the HSE06 barrier for electrons from Al₀.₂₅Ga₀.₇₅N into amorphous Si₃N₄, at its (0001) face, is 0.70 eV (94%) over one laboratory's measurement. At the nitride's K centre (a dangling bond on Si with three N behind it), HSE06 had the neutral's spin on that Si, as measured, at 6 of 6 sites, and the measured negative U at 2 of 6 sites (with no value at 1). The mean of its two levels was 1.22 eV too low (27% of the gap). This is no independent check. "}], "members": [{"member": "0%: a dangling bond on Si, backed by three N, with GaN", "HSE06": 0.91, "HISS": 1.0, "r²SCAN": 1.02}, {"member": "25%: a dangling bond on Si, backed by three N, with Al₀.₂₅Ga₀.₇₅N", "HSE06": 0.9, "HISS": 1.0, "r²SCAN": 1.01}], "agreement": {"margin": 0.05, "all methods": {"on_each_member's_sign": {"agree": 2, "disagree": 0}, "on_each_pair's_order": {"agree": 0, "disagree": 0, "too_close_to_tell": 1}}, "HISS against HSE06": {"on_each_member's_sign": {"agree": 2, "disagree": 0}, "on_each_pair's_order": {"agree": 0, "disagree": 0, "too_close_to_tell": 1}, "mean_difference": 0.095, "mean_absolute_difference_as_percent_of_the_mean_size": 10.5, "mean_absolute_difference_in_changes_between_members_as_percent_of_their_mean_size": null}, "r²SCAN against HSE06": {"on_each_member's_sign": {"agree": 2, "disagree": 0}, "on_each_pair's_order": {"agree": 0, "disagree": 0, "too_close_to_tell": 1}, "mean_difference": 0.11, "mean_absolute_difference_as_percent_of_the_mean_size": 12.2, "mean_absolute_difference_in_changes_between_members_as_percent_of_their_mean_size": null}}}, {"quantity": "the level 0/−1 with the passivant, in eV over the valence edge of the material that each member names", "methods_and_checks": [{"for": ["0%: a dangling bond on Si, backed by three N, with GaN"], "about": "Plane-wave PAW DFT, with waves that fade out about a cutoff of 510 eV and end at 561, the one k-point (¼, ¼, ¼) and 0.01 eV of Gaussian smearing. The meta-GGA r²SCAN and the screened hybrid HSE06 each relaxed all the atoms, at a fixed lattice. The learned potential PET-MAD proposed the forms. Each defect is in its lowest held charge, and a group such as OH is whole unless a note says otherwise. A layer's band edges are calculated apart, in the same functional on a k-mesh, and lined up by the potential at its inner atoms. They are the bulk material's, and lack a thin layer's confinement, though a monolayer's are those of the lone sheet. A crystal's have r²SCAN's shift from spin–orbit coupling, which nothing else has, and a glass's lie in the tails of its bands. Against 10 measured activation energies of H₂'s reaction with dangling bonds and of the H's loss, with zero-point terms, HSE06 was 0.35 eV off on average (16% of their size). That missed our marks, but beat predicting no change between like cases. The others' mean misses were: HISS 0.36 eV (17%), r²SCAN 0.39 eV (18%). At the Si and Ge of a channel, its barriers counted from H₂ in the gas were on average 0.33 eV too low (21%), and its energies to free an H atom 0.48 eV too high (18%). Some of the measured barriers count from H₂ dissolved in the oxide, which could move that first error by 0.1 eV (6%) either way. Those are all in Si, SiGe, SiC or SiO₂, and no other material's, passivant's or step's energy was checked. r²SCAN's anharmonic X–H stretches were on average 2.6% from 12 measured ones, some of them on free surfaces. That failed our check, as it did no better between like cases than predicting no change. Against 10 measured levels of dangling bonds at Si and SiC under SiO₂, HSE06 was 0.58 eV off on average (28% of the gap). That failed our check, as it did no better between like cases than predicting no change. On Si its +1/0 levels were on average 0.31 eV too low (28%), and its 0/−1 levels 0.13 eV too high (12%). On SiC those of a C adatom over a second-layer C, which may not be the measured centre, were 2.01 eV too high (62%). On the hollow site, which was tried afterwards, its +1/0 level was 0.43 eV too low (13%), and its 0/−1 level 0.92 eV too high (28%). Against 46 measured levels of main-group defects in bulk crystals, placed in the middle of such stacks' channels, HSE06 gave a value for 43, and was 0.13 eV off on average (7% of the gap). That missed our marks, but beat predicting no change between like cases. Against 24 measured levels of transition metals placed likewise, HSE06 was 0.18 eV off on average (13% of the gap). That passed our check. Against 9 measured levels in insulators, which are less surely assigned, HSE06 gave a value for 7, and was 0.54 eV off on average (8% of the insulator's calculated gap), mostly too low. That missed our marks, but beat predicting no change between like cases. Against 36 measured valence offsets at insulators, HSE06 was 0.73 eV off on average (36% of their size), mostly too low. That missed our marks, but beat predicting no change between like cases. HSE06's isotropic hyperfine couplings were a median of 22% from 9 measured ones. That missed our marks, but beat predicting no change between like cases. For Si₃N₄ on the polar faces of GaN, the HSE06 barrier for holes from amorphous Si₃N₄ into GaN, at its (0001) face, is 0.10 eV (23%) over the median of 4 laboratories' measurements, which span 1.6 eV. For Si₃N₄ on the polar faces of GaN, the HSE06 barrier for holes from GaN into amorphous Si₃N₄, at its (000-1) face, is 0.51 eV (11% of the latter layer's calculated gap) under the median of 2 laboratories' measurements. At the nitride's K centre (a dangling bond on Si with three N behind it), HSE06 had the neutral's spin on that Si, as measured, at 6 of 6 sites, and the measured negative U at 2 of 6 sites (with no value at 1). The mean of its two levels was 1.22 eV too low (27% of the gap). This is no independent check. "}, {"for": ["25%: a dangling bond on Si, backed by three N, with Al₀.₂₅Ga₀.₇₅N"], "about": "Plane-wave PAW DFT, with waves that fade out about a cutoff of 510 eV and end at 561, the one k-point (¼, ¼, ¼) and 0.01 eV of Gaussian smearing. The meta-GGA r²SCAN and the screened hybrid HSE06 each relaxed all the atoms, at a fixed lattice. The learned potential PET-MAD proposed the forms. Each defect is in its lowest held charge, and a group such as OH is whole unless a note says otherwise. A layer's band edges are calculated apart, in the same functional on a k-mesh, and lined up by the potential at its inner atoms. They are the bulk material's, and lack a thin layer's confinement, though a monolayer's are those of the lone sheet. A crystal's have r²SCAN's shift from spin–orbit coupling, which nothing else has, and a glass's lie in the tails of its bands. Against 10 measured activation energies of H₂'s reaction with dangling bonds and of the H's loss, with zero-point terms, HSE06 was 0.35 eV off on average (16% of their size). That missed our marks, but beat predicting no change between like cases. The others' mean misses were: HISS 0.36 eV (17%), r²SCAN 0.39 eV (18%). At the Si and Ge of a channel, its barriers counted from H₂ in the gas were on average 0.33 eV too low (21%), and its energies to free an H atom 0.48 eV too high (18%). Some of the measured barriers count from H₂ dissolved in the oxide, which could move that first error by 0.1 eV (6%) either way. Those are all in Si, SiGe, SiC or SiO₂, and no other material's, passivant's or step's energy was checked. r²SCAN's anharmonic X–H stretches were on average 2.6% from 12 measured ones, some of them on free surfaces. That failed our check, as it did no better between like cases than predicting no change. Against 10 measured levels of dangling bonds at Si and SiC under SiO₂, HSE06 was 0.58 eV off on average (28% of the gap). That failed our check, as it did no better between like cases than predicting no change. On Si its +1/0 levels were on average 0.31 eV too low (28%), and its 0/−1 levels 0.13 eV too high (12%). On SiC those of a C adatom over a second-layer C, which may not be the measured centre, were 2.01 eV too high (62%). On the hollow site, which was tried afterwards, its +1/0 level was 0.43 eV too low (13%), and its 0/−1 level 0.92 eV too high (28%). Against 46 measured levels of main-group defects in bulk crystals, placed in the middle of such stacks' channels, HSE06 gave a value for 43, and was 0.13 eV off on average (7% of the gap). That missed our marks, but beat predicting no change between like cases. Against 24 measured levels of transition metals placed likewise, HSE06 was 0.18 eV off on average (13% of the gap). That passed our check. Against 9 measured levels in insulators, which are less surely assigned, HSE06 gave a value for 7, and was 0.54 eV off on average (8% of the insulator's calculated gap), mostly too low. That missed our marks, but beat predicting no change between like cases. Against 36 measured valence offsets at insulators, HSE06 was 0.73 eV off on average (36% of their size), mostly too low. That missed our marks, but beat predicting no change between like cases. HSE06's isotropic hyperfine couplings were a median of 22% from 9 measured ones. That missed our marks, but beat predicting no change between like cases. For Si₃N₄ on the polar faces of Al₀.₂₅Ga₀.₇₅N, the HSE06 barrier for holes from Al₀.₂₅Ga₀.₇₅N into amorphous Si₃N₄, at its (0001) face, is 0.83 eV (19% of the latter layer's calculated gap) under one laboratory's measurement. For Si₃N₄ on the polar faces of Al₀.₂₅Ga₀.₇₅N, the HSE06 barrier for electrons from Al₀.₂₅Ga₀.₇₅N into amorphous Si₃N₄, at its (0001) face, is 0.70 eV (94%) over one laboratory's measurement. At the nitride's K centre (a dangling bond on Si with three N behind it), HSE06 had the neutral's spin on that Si, as measured, at 6 of 6 sites, and the measured negative U at 2 of 6 sites (with no value at 1). The mean of its two levels was 1.22 eV too low (27% of the gap). This is no independent check. "}], "members": [{"member": "0%: a dangling bond on Si, backed by three N, with GaN", "HSE06": 2.81, "HISS": 3.27, "TASK": 2.36, "r²SCAN": 2.08}, {"member": "25%: a dangling bond on Si, backed by three N, with Al₀.₂₅Ga₀.₇₅N", "HSE06": 3.02, "HISS": 3.52, "TASK": 2.58, "r²SCAN": 2.3}], "agreement": {"margin": 0.05, "HISS against HSE06": {"on_each_member's_sign": {"agree": 2, "disagree": 0}, "on_each_pair's_order": {"agree": 1, "disagree": 0}, "mean_difference": 0.48, "mean_absolute_difference_as_percent_of_the_mean_size": 16.5, "mean_absolute_difference_in_changes_between_members_as_percent_of_their_mean_size": 19.0}, "TASK against HSE06": {"on_each_member's_sign": {"agree": 2, "disagree": 0}, "on_each_pair's_order": {"agree": 1, "disagree": 0}, "mean_difference": -0.445, "mean_absolute_difference_as_percent_of_the_mean_size": 15.3, "mean_absolute_difference_in_changes_between_members_as_percent_of_their_mean_size": 4.8}, "r²SCAN against HSE06": {"on_each_member's_sign": {"agree": 2, "disagree": 0}, "on_each_pair's_order": {"agree": 1, "disagree": 0}, "mean_difference": -0.725, "mean_absolute_difference_as_percent_of_the_mean_size": 24.9, "mean_absolute_difference_in_changes_between_members_as_percent_of_their_mean_size": 4.8}}}, {"quantity": "the level −1/−2 with the passivant, in eV over the valence edge of the material that each member names", "methods_and_checks": [{"for": ["0%: a dangling bond on Si, backed by three N, with GaN"], "about": "Plane-wave PAW DFT, with waves that fade out about a cutoff of 510 eV and end at 561, the one k-point (¼, ¼, ¼) and 0.01 eV of Gaussian smearing. The meta-GGA r²SCAN and the screened hybrid HSE06 each relaxed all the atoms, at a fixed lattice. The learned potential PET-MAD proposed the forms. Each defect is in its lowest held charge, and a group such as OH is whole unless a note says otherwise. A layer's band edges are calculated apart, in the same functional on a k-mesh, and lined up by the potential at its inner atoms. They are the bulk material's, and lack a thin layer's confinement, though a monolayer's are those of the lone sheet. A crystal's have r²SCAN's shift from spin–orbit coupling, which nothing else has, and a glass's lie in the tails of its bands. Against 10 measured activation energies of H₂'s reaction with dangling bonds and of the H's loss, with zero-point terms, HSE06 was 0.35 eV off on average (16% of their size). That missed our marks, but beat predicting no change between like cases. The others' mean misses were: HISS 0.36 eV (17%), r²SCAN 0.39 eV (18%). At the Si and Ge of a channel, its barriers counted from H₂ in the gas were on average 0.33 eV too low (21%), and its energies to free an H atom 0.48 eV too high (18%). Some of the measured barriers count from H₂ dissolved in the oxide, which could move that first error by 0.1 eV (6%) either way. Those are all in Si, SiGe, SiC or SiO₂, and no other material's, passivant's or step's energy was checked. r²SCAN's anharmonic X–H stretches were on average 2.6% from 12 measured ones, some of them on free surfaces. That failed our check, as it did no better between like cases than predicting no change. Against 10 measured levels of dangling bonds at Si and SiC under SiO₂, HSE06 was 0.58 eV off on average (28% of the gap). That failed our check, as it did no better between like cases than predicting no change. On Si its +1/0 levels were on average 0.31 eV too low (28%), and its 0/−1 levels 0.13 eV too high (12%). On SiC those of a C adatom over a second-layer C, which may not be the measured centre, were 2.01 eV too high (62%). On the hollow site, which was tried afterwards, its +1/0 level was 0.43 eV too low (13%), and its 0/−1 level 0.92 eV too high (28%). Against 46 measured levels of main-group defects in bulk crystals, placed in the middle of such stacks' channels, HSE06 gave a value for 43, and was 0.13 eV off on average (7% of the gap). That missed our marks, but beat predicting no change between like cases. Against 24 measured levels of transition metals placed likewise, HSE06 was 0.18 eV off on average (13% of the gap). That passed our check. Against 9 measured levels in insulators, which are less surely assigned, HSE06 gave a value for 7, and was 0.54 eV off on average (8% of the insulator's calculated gap), mostly too low. That missed our marks, but beat predicting no change between like cases. Against 36 measured valence offsets at insulators, HSE06 was 0.73 eV off on average (36% of their size), mostly too low. That missed our marks, but beat predicting no change between like cases. HSE06's isotropic hyperfine couplings were a median of 22% from 9 measured ones. That missed our marks, but beat predicting no change between like cases. For Si₃N₄ on the polar faces of GaN, the HSE06 barrier for holes from amorphous Si₃N₄ into GaN, at its (0001) face, is 0.10 eV (23%) over the median of 4 laboratories' measurements, which span 1.6 eV. For Si₃N₄ on the polar faces of GaN, the HSE06 barrier for holes from GaN into amorphous Si₃N₄, at its (000-1) face, is 0.51 eV (11% of the latter layer's calculated gap) under the median of 2 laboratories' measurements. At the nitride's K centre (a dangling bond on Si with three N behind it), HSE06 had the neutral's spin on that Si, as measured, at 6 of 6 sites, and the measured negative U at 2 of 6 sites (with no value at 1). The mean of its two levels was 1.22 eV too low (27% of the gap). This is no independent check. "}, {"for": ["25%: a dangling bond on Si, backed by three N, with Al₀.₂₅Ga₀.₇₅N"], "about": "Plane-wave PAW DFT, with waves that fade out about a cutoff of 510 eV and end at 561, the one k-point (¼, ¼, ¼) and 0.01 eV of Gaussian smearing. The meta-GGA r²SCAN and the screened hybrid HSE06 each relaxed all the atoms, at a fixed lattice. The learned potential PET-MAD proposed the forms. Each defect is in its lowest held charge, and a group such as OH is whole unless a note says otherwise. A layer's band edges are calculated apart, in the same functional on a k-mesh, and lined up by the potential at its inner atoms. They are the bulk material's, and lack a thin layer's confinement, though a monolayer's are those of the lone sheet. A crystal's have r²SCAN's shift from spin–orbit coupling, which nothing else has, and a glass's lie in the tails of its bands. Against 10 measured activation energies of H₂'s reaction with dangling bonds and of the H's loss, with zero-point terms, HSE06 was 0.35 eV off on average (16% of their size). That missed our marks, but beat predicting no change between like cases. The others' mean misses were: HISS 0.36 eV (17%), r²SCAN 0.39 eV (18%). At the Si and Ge of a channel, its barriers counted from H₂ in the gas were on average 0.33 eV too low (21%), and its energies to free an H atom 0.48 eV too high (18%). Some of the measured barriers count from H₂ dissolved in the oxide, which could move that first error by 0.1 eV (6%) either way. Those are all in Si, SiGe, SiC or SiO₂, and no other material's, passivant's or step's energy was checked. r²SCAN's anharmonic X–H stretches were on average 2.6% from 12 measured ones, some of them on free surfaces. That failed our check, as it did no better between like cases than predicting no change. Against 10 measured levels of dangling bonds at Si and SiC under SiO₂, HSE06 was 0.58 eV off on average (28% of the gap). That failed our check, as it did no better between like cases than predicting no change. On Si its +1/0 levels were on average 0.31 eV too low (28%), and its 0/−1 levels 0.13 eV too high (12%). On SiC those of a C adatom over a second-layer C, which may not be the measured centre, were 2.01 eV too high (62%). On the hollow site, which was tried afterwards, its +1/0 level was 0.43 eV too low (13%), and its 0/−1 level 0.92 eV too high (28%). Against 46 measured levels of main-group defects in bulk crystals, placed in the middle of such stacks' channels, HSE06 gave a value for 43, and was 0.13 eV off on average (7% of the gap). That missed our marks, but beat predicting no change between like cases. Against 24 measured levels of transition metals placed likewise, HSE06 was 0.18 eV off on average (13% of the gap). That passed our check. Against 9 measured levels in insulators, which are less surely assigned, HSE06 gave a value for 7, and was 0.54 eV off on average (8% of the insulator's calculated gap), mostly too low. That missed our marks, but beat predicting no change between like cases. Against 36 measured valence offsets at insulators, HSE06 was 0.73 eV off on average (36% of their size), mostly too low. That missed our marks, but beat predicting no change between like cases. HSE06's isotropic hyperfine couplings were a median of 22% from 9 measured ones. That missed our marks, but beat predicting no change between like cases. For Si₃N₄ on the polar faces of Al₀.₂₅Ga₀.₇₅N, the HSE06 barrier for holes from Al₀.₂₅Ga₀.₇₅N into amorphous Si₃N₄, at its (0001) face, is 0.83 eV (19% of the latter layer's calculated gap) under one laboratory's measurement. For Si₃N₄ on the polar faces of Al₀.₂₅Ga₀.₇₅N, the HSE06 barrier for electrons from Al₀.₂₅Ga₀.₇₅N into amorphous Si₃N₄, at its (0001) face, is 0.70 eV (94%) over one laboratory's measurement. At the nitride's K centre (a dangling bond on Si with three N behind it), HSE06 had the neutral's spin on that Si, as measured, at 6 of 6 sites, and the measured negative U at 2 of 6 sites (with no value at 1). The mean of its two levels was 1.22 eV too low (27% of the gap). This is no independent check. "}], "members": [{"member": "0%: a dangling bond on Si, backed by three N, with GaN", "HSE06": 3.31, "HISS": 3.85, "TASK": 3.0, "r²SCAN": 2.74}, {"member": "25%: a dangling bond on Si, backed by three N, with Al₀.₂₅Ga₀.₇₅N", "HSE06": 3.57, "HISS": 4.13, "TASK": 3.27, "r²SCAN": 3.0}], "agreement": {"margin": 0.05, "HISS against HSE06": {"on_each_member's_sign": {"agree": 2, "disagree": 0}, "on_each_pair's_order": {"agree": 1, "disagree": 0}, "mean_difference": 0.55, "mean_absolute_difference_as_percent_of_the_mean_size": 16.0, "mean_absolute_difference_in_changes_between_members_as_percent_of_their_mean_size": 7.7}, "TASK against HSE06": {"on_each_member's_sign": {"agree": 2, "disagree": 0}, "on_each_pair's_order": {"agree": 1, "disagree": 0}, "mean_difference": -0.305, "mean_absolute_difference_as_percent_of_the_mean_size": 8.9, "mean_absolute_difference_in_changes_between_members_as_percent_of_their_mean_size": 3.8}, "r²SCAN against HSE06": {"on_each_member's_sign": {"agree": 2, "disagree": 0}, "on_each_pair's_order": {"agree": 1, "disagree": 0}, "mean_difference": -0.57, "mean_absolute_difference_as_percent_of_the_mean_size": 16.6, "mean_absolute_difference_in_changes_between_members_as_percent_of_their_mean_size": 0.0}}}]}